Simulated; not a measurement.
{"formula": "Cd2FeI6", "space_group": "C2/m", "property": "band gap", "method": {"name": "HSE06, without phonons or spin–orbit coupling, but for the values that name the coupling", "program": "dft", "known_error": "In our tests on 44 magnetic insulators of 3d metals, HSE06 missed the measured gap, mostly an edge of absorption, by 0.7 eV on average, and was usually too wide."}, "notes": ["Whether the gap is direct is judged in the zone of the magnetic cell, which is twice as large as the crystal's primitive cell and folds its bands.", "Excitations within a partly filled d shell can absorb light far below this gap.", "That is with the moments along c, and is only an estimate, since a magnet's band edges may be other states in the two methods.", "The remaining notes are on the crystal's structure and ground state.", "r²SCAN+U+rVV10 can choose the wrong magnetic order, or give one to a crystal that really has none.", "With a U, an order of the d orbitals can distort a crystal far more than it really does."], "caution": "The crystal's structure or ground state is in some doubt; see the notes after the results.", "structure": {"cell": {"a": 7.279, "b": 12.533, "c": 6.866, "beta": 90.03}, "sites": [["Cd", "4g", 0, 0.3337, 0], ["Fe", "2a", 0, 0, 0], ["I", "4i", 0.3221, 0, 0.7546], ["I", "8j", 0.1609, 0.1604, 0.2454]], "relaxed_in": "r²SCAN+U+rVV10 (U = 2.5 eV on Fe)", "starting_structure": "a calculated one, made by putting other elements into a structure from the Materials Project or the Crystallography Open Database and relaxing it with the learned potential PET-OMat"}, "values": {"band_gap_eV": 2.93, "gap_type": "indirect", "least_direct_gap_eV": 2.99, "band_gap_with_spin_orbit_eV": 2.61, "sizes_of_the_largest_moments_within_atomic_spheres_μB": {"Fe": 3.67}}, "ground_state": {"method": "r²SCAN+U+rVV10", "program": "dft", "energy_above_hull_meV_per_atom": 4, "band_gap_eV": 2.42, "band_gap_with_spin_orbit_eV": 2.1, "magnetic_order": "antiferromagnetic"}, "notes_on_the_results": {"notes": ["The gap with spin–orbit coupling is HSE06's, less the 0.32 eV that the coupling takes from the gap in r²SCAN+U+rVV10 on this structure.", "The remaining notes are on the crystal's structure and ground state.", "The crystal's structure is within 0.1 Å of space group P-31m.", "The crystal's relaxation began in space group P-31m with 9 atoms in the primitive cell, and didn't keep that symmetry.", "The ground state's band edges weren't searched for again with spin–orbit coupling, so its gap with that may be too wide."]}, "run_times": {"this_property": ["HSE06 single point with band energies (18 atoms, 16 k-points, bands at 4 k-points, spin-polarised): 72 s on 32 vCPUs (AMD EPYC)."]}}